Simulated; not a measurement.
{"formula": "BiAl2S4", "space_group": "P4/nnc", "property": "doping limits", "method": {"name": "r²SCAN supercells of the charged native defects, at one k-point, corrected for their size, and set against HSE06's band edges", "program": "VASP 6.6.1, with our DFT code for the band edges and the permittivity, and pydefect 0.10.1 for the correction", "known_error": "Where two crystals' limits differed by 0.75 eV or more, the one with the lower value had reached the higher measured carrier density in 26 of 26 p-type pairs, mostly against three oxides, and 36 of 47 n-type ones, and in wide gaps the limits can be too hopeful by 0.7 eV or more."}, "notes": ["A limit is the Fermi level at which the first of these native defects costs nothing, and says nothing of whether a dopant dissolves or is shallow.", "The remaining notes are on the crystal's structure and ground state.", "Without spin–orbit coupling, the gap in r²SCAN of a compound of Pb, Bi or Po can be far wider than the real one, as it is in PbTe and Bi₂Te₃.", "With spin–orbit coupling a gap in r²SCAN is usually too narrow, so it needn't be nearer the real one than the gap without."], "caution": "Some of these results are doubtful; see the notes after them.", "values": {"host_band_gap_eV": 3.38, "p_type_limit_above_valence_band_eV": null, "n_type_limit_below_conduction_band_eV": 0.72, "growth_for_these_limits": "the best for each doping", "are_only_lower_bounds": true}, "structure": {"origin_choice": 2, "cell": {"a": 7.621, "c": 11.944}, "sites": [["Bi", "4e", 0.25, 0.25, 0.1188], ["Al", "4c", 0.25, 0.75, 0.75], ["Al", "4d", 0.25, 0.75, 0], ["S", "16k", 0.0895, 0.5944, 0.6251]], "relaxed_in": "r²SCAN", "starting_structure": "a calculated one from the Materials Project"}, "ground_state": {"method": "r²SCAN", "program": "our DFT code", "energy_above_hull_meV_per_atom": 0, "magnetic_order": "none"}, "notes_on_the_results": {"notes": ["The limits are from vacancies of Bi, Al and S; the vacancies of whole Bi₂ and Bi₂S₈ groups; interstitial Bi, Al and S; the antisites Bi on Al, Bi on S, Al on Bi, Al on S, S on Bi and S on Al. Net charges are in brackets, with any spin. The elements' usual charges are no guide here, so each is taken with its electrons paired at growing charges of both signs, up to one that is too great for it, and beyond 4 only as far as its ions' full charges lead. Unpaired electrons are tried where one of those states has a level for them. A listed state needn't be the defect's stable one anywhere in the gap, and at a high charge may include carriers that the host traps beside it. A defect that rebuilds its bonds in a way that wasn't calculated may cost less, which would make a limit too hopeful. No group was calculated as an interstitial. The supercell has 56 atoms, and its images lie 10.8 Å apart. There, at one mean-value k-point, away from Γ, VASP relaxed 217 defect structures with PBEsol, and then, with r²SCAN, each defect's best at each charge that it held. A relaxation stops, often at its first step in the second functional, once it is predicted to gain under 4 meV more in the first or 8 meV in the second, and that gain is counted. One that runs out of steps may have up to 50 meV left. The size correction (after Kumagai and Oba) uses a static permittivity of 7.6 to 15.8 by axis.", "Aligned by the mean electrostatic potential, HSE06's valence-band top lies 0.30 eV below r²SCAN's, and its conduction-band bottom 0.11 eV above r²SCAN's, whose gap is 2.97 eV with the supercell's settings. These values leave out spin–orbit coupling, which narrows the ground state's gap by 0.96 eV. The chemical potentials are bounded by the crystal's competing phases, calculated in our DFT code with r²SCAN at 0 K. Any lower form of its own formula is ignored.", "p-type limit: not settled, since the whole cell rearranged around one form of interstitial Bi (5+) and one form of interstitial S (4+), which might pin first. The structures that did settle put it at 0.63 eV or more, counted from the valence-band top into the gap. With the Fermi level at that value, interstitial Bi (3+) costs nothing. This is with chemical potentials, counted from the elements at 0 K, of −0.91 eV for Bi, −2.95 eV for Al and −0.10 eV for S, in equilibrium with solid Al₂S₃ from the Materials Project and solid Bi₂S₃ from the Materials Project.", "In that growth, with the Fermi level at the valence-band top, the formation energies, in the order in which the donors would pin it, are −1.89 eV for interstitial Bi (3+), −0.79 eV for interstitial Bi (2+, spin 1/2), −1.29 eV for Bi on Al (4+), −1.49 eV for interstitial Bi (5+), −1.11 eV for Bi on Al (5+, spin 1/2), −0.63 eV for interstitial S (3+, spin 1/2), −0.37 eV for interstitial S (2+), −0.70 eV for interstitial S (4+), −0.42 eV for the S vacancy (4+), −0.17 eV for Bi on Al (2+), 0.01 eV for S on Al (3+), 0.05 eV for the S vacancy (2+), 0.12 eV for Bi on S (4+, spin 1/2), 0.21 eV for interstitial Al (3+), 0.68 eV for Bi on S (3+), 0.82 eV for S on Al (2+, spin 1/2), 0.97 eV for interstitial Al (2+, spin 1/2), 1.58 eV for the Al vacancy (3+, spin 1), 1.63 eV for the Al vacancy (2+, spin 1/2), 0.83 eV for Bi on Al (+, spin 1/2), 0.84 eV for interstitial Bi (+), 1.89 eV for Bi on S (2+, spin 1/2), 2.89 eV for Al on S (3+), 1.02 eV for S on Bi (+), 1.21 eV for Al on Bi (+, spin 1/2), 1.44 eV for the Al vacancy (+), 1.52 eV for S on Al (+), 4.08 eV for Al on S (2+, spin 1/2), 2.16 eV for the S vacancy (+, spin 1/2), 2.46 eV for interstitial Al (+), 3.31 eV for Bi on S (+) and 5.87 eV for Al on S (+). Where a defect costs more at a greater charge, by these energies it never takes that charge with the Fermi level in the gap. For a lower form of the Al vacancy (3+, spin 1), the Al vacancy (4+), the Bi₂ vacancy (2+), the Bi₂ vacancy (4+), the Bi₂S₈ vacancy (2+), the Bi₂S₈ vacancy (4+), the Bi₂S₈ vacancy (6+), Bi on S (5+), Bi on S (7+) and Al on S (5+) there is only a rough estimate from PBEsol, by which each would pin the Fermi level later. Interstitial Bi (3+) has 4 S at 2.86 to 2.93 Å and 1 Bi at 3.15 Å, and one Bi atom has moved 0.8 Å towards it.", "n-type limit: 0.72 eV, counted from the conduction-band bottom into the gap. With the Fermi level there, the Al vacancy (3−) costs nothing. This is in the growth that favours n-type doping most, with chemical potentials, counted from the elements at 0 K, of 0.00 eV for Bi, −1.58 eV for Al and −1.02 eV for S, in equilibrium with elemental Bi and solid Al₂S₃ from the Materials Project.", "In that growth, with the Fermi level at the conduction-band bottom, the formation energies, in the order in which the acceptors would pin it, are −2.16 eV for the Al vacancy (3−), −2.74 eV for the Bi₂ vacancy (4−), −1.24 eV for the Bi vacancy (2−, spin 1/2), −1.52 eV for the Bi vacancy (3−), −0.33 eV for the Bi vacancy (−), −0.52 eV for the Bi₂ vacancy (3−, spin 1/2), −0.52 eV for the Bi vacancy (4−, spin 1/2), −0.32 eV for S on Bi (3−), −0.22 eV for S on Al (3−), −0.36 eV for S on Al (5−), −0.02 eV for Bi on Al (4−), 0.00 eV for the Al vacancy (2−, spin 1/2), 0.00 eV for the Bi vacancy (5−), 0.25 eV for S on Al (4−, spin 1/2), 0.21 eV for Bi on Al (3−, spin 1/2), 0.23 eV for Bi on Al (2−), 0.57 eV for S on Bi (2−, spin 1/2), 1.69 eV for the S vacancy (4−), 1.40 eV for interstitial Bi (3−), 0.95 eV for Al on Bi (2−), 0.50 eV for Bi on S (−), 1.60 eV for the S vacancy (3−, spin 1/2), 1.46 eV for S on Al (2−, spin 1/2), 1.73 eV for interstitial Bi (2−, spin 1/2), 1.77 eV for the S vacancy (2−), 0.89 eV for Al on Bi (−, spin 1/2), 2.70 eV for Al on S (3−), 1.39 eV for Bi on Al (−, spin 1/2), 1.57 eV for S on Bi (−), 3.18 eV for Al on S (2−, spin 1/2), 1.67 eV for interstitial Bi (−, spin 1), 1.84 eV for interstitial S (−, spin 1/2), 2.44 eV for the Al vacancy (−, spin 1), 2.86 eV for S on Al (−), 3.96 eV for Al on S (−), 16.49 eV for the Bi₂S₈ vacancy (4−), 17.35 eV for the Bi₂S₈ vacancy (3−, spin 1/2), 17.26 eV for the Bi₂S₈ vacancy (2−, spin 1) and 18.26 eV for the Bi₂S₈ vacancy (−, spin 3/2). Where a defect costs more at a greater charge, by these energies it never takes that charge with the Fermi level in the gap. For the Bi₂ vacancy (2−) there is only a rough estimate from PBEsol, by which it would pin the Fermi level later. Around the Al vacancy (3−), its 4 nearest S (at first 2.27 Å away) move about 0.2 Å outwards.", "HSE06 often falls short in a gap this wide. DD-RSH-CAM, a hybrid whose exact exchange follows the crystal's screening in r²SCAN, puts the band edges 3.8 eV apart, by our DFT code and without spin–orbit coupling. With its edges in place of HSE06's, the same defects would give an n-type limit of 0.97 eV. In our tests on four oxides and nitrides, published n-type limits lay within about 0.2 eV of DD-RSH-CAM's, and three p-type ones between the two hybrids'.", "The Bi vacancy (+), the S vacancy (3+), interstitial Bi (4+), interstitial S (+), Bi on Al (3+), Al on Bi (2+), S on Bi (3+) and S on Al (4+) are left out, since each doesn't hold that charge here, and takes electrons from the valence band or from distant atoms. The Bi₂ vacancy (6−), interstitial Al (−), interstitial S (2−), Bi on S (3−), Bi on S (2−), Al on Bi (4−), Al on Bi (3−), S on Bi (5−) and S on Bi (4−) are left out, since each doesn't hold that charge here, and gives electrons to the conduction band or to distant atoms. The S vacancy (−) is left out, since it gave no energy, so a limit may in truth lie deeper in the gap. Whether a defect holds a charge was tested only in PBEsol or r²SCAN, so a state that is left out might be held with the Fermi level between r²SCAN's band edge and HSE06's. A hole or an electron in a wide orbital that is made of a band's own states is taken to move with that band's edge from r²SCAN to HSE06. The formation energies above include that change, which is 0.21 eV for the Bi vacancy (5−) and 0.21 eV for interstitial Bi (2−, spin 1/2)."]}, "run_times": {"this_property": ["Our DFT code, r²SCAN single point (28 atoms, 18 k-points): 14 s on 4 vCPUs (AMD EPYC).", "Our DFT code, HSE06 single point with band energies (28 atoms, 18 k-points, bands at 4 k-points): 2.2 min on 32 vCPUs (AMD EPYC).", "Our DFT code, r²SCAN single point with band energies (28 atoms, 32 k-points, bands at 4 k-points): 23 s on 4 vCPUs (AMD EPYC).", "Our DFT code, r²SCAN DFPT Γ-point phonons, permittivity and Born charges with their ground state (28 atoms, 18 k-points, further k-points of its own for the field's response): 62 s on 16 vCPUs (AMD EPYC).", "pydefect, finite-size charge corrections, 295 runs: 2 to 5 s each on 4 vCPUs, summing to 12 min.", "Our DFT code, r²SCAN DFPT permittivity and Born charges with their ground state (28 atoms, 18 k-points, further k-points of its own for the field's response): 33 s on 16 vCPUs (AMD EPYC).", "Our DFT code, RPA@r²SCAN dielectric matrix at one q-point with its ground state (28 atoms, 1 k-point, 2,894 empty bands, 100 eV screening cutoff): 2.0 min on 16 vCPUs (AMD EPYC).", "Our DFT code, DD-RSH-CAM single point (28 atoms, 18 k-points): 1.7 min on 32 vCPUs (AMD EPYC).", "Our DFT code, DD-RSH-CAM's screened stand-in single point with band energies (28 atoms, 18 k-points, bands at 4 k-points): 2.8 min on 32 vCPUs (AMD EPYC).", "Its runs, timed or not, include those on the perfect crystal, and any on an element, but not those behind its hull of competing phases."]}}